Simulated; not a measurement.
{"formula": "LaCo2Zn", "space_group": "R-3m", "property": "magnetocrystalline anisotropy and orbital moments", "method": {"name": "r²SCAN with spin–orbit coupling, in the projected form, by second variation, summed by tetrahedra", "program": "dft", "known_error": "On 20 ferromagnetic metals in our tests, given their measured structures and orders, it had the measured easy direction for 16 and the anisotropy constant within a factor of two for 10, but another order can reverse its sign. r²SCAN has no unique form for spins that can tilt. On 60 random magnets with small cells, in the DFT code but with smearing, older PAW data and coarser k-meshes, the spin–orbit part in its multicollinear form, which we trust less, differed from the projected form's by a median of 21%, and had the other sign for 6. In the projected form, second variation came within 10% of self-consistent runs for 56 of the 58 of those that had both."}, "notes": ["These values belong to the calculated collinear order, which may well not be the real one, and another order would have others.", "The anisotropy is for 0 K, and includes the dipolar energy. We haven't tested the orbital moments against measurements.", "The remaining notes are on the crystal's structure and ground state.", "r²SCAN puts the magnetic metals Cr, Fe and Co too low in energy beside many of their compounds, so one that has been made can seem unstable, most of all where that element is among its competing phases.", "r²SCAN can give a metal moments that are too large, or that the real one lacks, and can choose the wrong order."], "caution": "Some of these results are doubtful; see the notes after them.", "values": {"anisotropy_constant_MJ_per_m3": -0.23, "anisotropy_energy_meV_per_magnetic_atom": -0.054, "easy_plane_at_right_angles_to": "c", "direction_is_clear_of_the_k_point_error": true, "orbital_moments_μB": {"spins along c": {"Co": 0.072, "Zn": -0.002}, "spins along a": {"Co": 0.083, "Zn": -0.001}}}, "structure": {"cell": {"a": 4.191, "c": 15.129}, "sites": [["La", "3a", 0, 0, 0], ["Co", "6c", 0, 0, 0.1804], ["Zn", "3b", 0, 0, 0.5]], "relaxed_in": "r²SCAN", "starting_structure": "a calculated one from the Alexandria database"}, "ground_state": {"method": "r²SCAN", "program": "dft", "energy_above_hull_meV_per_atom": 95, "magnetic_order": "antiferromagnetic"}, "notes_on_the_results": {"notes": ["In the calculated order, spins are parallel out to 4.86 Å, and opposed in all of the Co–Co pairs at 5.22 Å and in all at 5.46 Å. The real crystal's pattern can be another.", "Spin–orbit coupling is added to the collinear state by second variation. In r²SCAN the spin moments within atomic spheres are Co ±1.70, Zn ±0.04 μB.", "The spins lie in the plane at right angles to c. Along c they cost 0.054 meV per magnetic atom more, so K = −0.227 MJ/m³, to within about 0.013 from the k-points and how they are summed.", "In meV per magnetic atom, the energy along a less that along c is made of −0.0129 from spin–orbit coupling in second variation with smearing, −0.0028 from removing the smearing and −0.0386 from the dipolar fields between the atoms (without a sample's shape). Half the change in each element's spin–orbit energy is La +0.0535, Co −0.0502, Zn −0.0126. That splits what two elements cause together equally between them, and would add up to the first part if second order were exact.", "Orbital moments are means over a site's atoms, projected on orthogonalised (Löwdin) atomic orbitals, in second variation, and positive where parallel to the atom's spin.", "The elements' parts nearly cancel, so second variation may be far off a self-consistent result.", "The dipolar part is summed over the spin density of the run without spin–orbit coupling. It leaves out each atom's field on itself, taking an atom to be all the points that lie nearest to it. With touching spheres as the atoms, it would be −0.0402 meV per magnetic atom, in place of −0.0386.", "In its projected form, r²SCAN sees the spin density only along the direction that is being tested, so a tilt of the spins away from that direction has no exchange field.", "The finest k-mesh has 3,136 points. The directions' energies are summed on it by tetrahedra, which have no smearing but converge more slowly with the k-mesh. The density, the spin and orbital moments and the elements' shares have a Gaussian smearing of 0.1 eV. The PAW data and the cutoff, of 561 eV, are the defaults of the DFT code.", "The remaining notes are on the crystal's structure and ground state.", "The crystal lies 95 meV per atom above another structure of this formula, one from Alexandria in space group Pmma."]}, "run_times": {"this_property": ["r²SCAN single point (8 atoms, 392 k-points, spin-polarised): 40 s on 4 vCPUs (Intel Xeon).", "NumPy and SciPy, dipolar sum over the spin density: 6 s on 4 vCPUs (Intel Xeon).", "r²SCAN single point with force-theorem magnetic anisotropy, continued from the converged state, 2 runs (8 atoms, 392 k-points, spin-polarised): 2.2 min and 7.3 min (3,136-point k-mesh for the non-self-consistent bands) on 4 vCPUs (Intel Xeon).", "Together these used 41 vCPU-minutes."]}}